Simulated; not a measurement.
{"material": "amorphous Ti₁O₁.₇₁N₀.₁₉ on Ge₇Sn", "family": "amorphous insulators on silicon, germanium and other cubic channels", "design": {"channel": "Ge7Sn", "host": "Ti", "guest": null, "share": 0.5, "nitrogen": 0.1}, "what": "one periodic stack of amorphous Ti₁O₁.₇₁N₀.₁₉ and Ge₇Sn(001), with two interfaces", "formula": "Sn12Ti46Ge76N10O93", "method": "A stack is periodic, with two abrupt interfaces on Ge₇Sn(001), and has no native oxide, interlayer, hydrogen or fixed charge. The insulator has just enough extra anions to take the electrons of the faces' cut bonds. The channel is an unstrained, ordered cell of eight atoms, and not a random alloy. The insulator was melted and quenched between the faces by the learned potential PET-MAD, with every mass set to 25 u, under restraints that keep the channel whole, its back bonds free of anions, the anions apart and the film unpolarised. Then r²SCAN relaxed it for up to about eight steps at one k-point, with the channel's inner planes held, and lined up the two sides by the potentials at their atoms. The insulator's edges are medians over 6 cells of the glass alone, which PET-MAD quenched and r²SCAN relaxed. They are from PBE0 with 1/ε∞ of exact exchange, in one snapshot of PET-MAD's zero-point and 300 K vibrations. The channel's edges are HSE06's at r²SCAN's lattice, with the valence edge raised as spin–orbit coupling raises r²SCAN's. The code is our DFT code, but for the channel's lattice and spin–orbit shift and the glass's ε∞, which are VASP's.", "check_against_measurements": {"summary": "This method failed its check, against internal photoemission from one group on 12 channels and photoemission from seven groups on silicon. Between channels, a change in the insulator's conduction edge over the channel's valence edge was 0.68 eV off (root mean square), where 0.5 was allowed and predicting no change gives 0.70. A change of insulator was 0.69 eV off for electrons, against 0.64, and 0.87 for holes, against 0.92. Without silica, both were about twice as far off as predicting no change. Against internal photoemission, the conduction edges of insulators other than silica lay 0.5 eV too low on silicon, on average, and 0.5 eV too high on germanium. Barriers for holes were 0.7 eV too high on average, and Al₂O₃'s and HfO₂'s on silicon 0.9 to 2.3 eV too high. Nine of the alloy channels weren't compared, SiGe among them. The channel's gap, which the barrier for electrons subtracts, is unchecked, as are the density, the permittivity and the bonds.", "properties": {}}, "caveats": ["The potential feels no long-range field, and it sets where the ions near the interface end up, and so the interface's dipole. Melting eight pairs again in r²SCAN moved their mean barriers by up to 0.7 eV, and the standard errors leave that out.", "A stack has a gap if r²SCAN gives it over 0.3 eV at its one k-point. The others are averaged in, and the mean is unsound if they are the majority.", "By our own rule, a cell is partly crystallised if its cations' strongest Bragg peak is over half a perfect crystal's. Glassy ones have 0.15 to 0.4 of it, and some lie between.", "The hybrid's gaps of these glasses can miss those of real films by about 2 eV either way. Silica's is 9.9 eV against a measured 8.9 (Afanas'ev and Stesmans, 2000)."], "caution": "Some of these results are doubtful; see the notes after them.", "this_stack": {"electron_barrier_ev": 0.806, "hole_barrier_ev": 3.085, "r2scan_gap_at_one_k_point_ev": 0.426}, "mean_of_all_stacks": {"electron_barrier_ev": 1.299, "hole_barrier_ev": 2.593, "percent_with_a_gap": 80.0}, "partly_crystallised": false, "strongest_bragg_peak_of_the_cations": 0.251, "mean_atom_of_the_channel_faces": {"bonds_to_insulator_anions": 2.0, "bonds_to_insulator_cations": 0.062, "bonds_along_the_face": 0.0, "share_with_under_four_bonds": 0.062}, "largest_force_left_ev_angstrom": 0.298, "quench_ps": 14.4, "structure_from_learned_potential": {"lattice_angstrom": [[11.592, 0.0, 0.0], [0.0, 11.592, 0.0], [0.0, 0.0, 32.172]], "sites_fractional": [["Ge", 0.0306, 0.0069, 0.4443], ["Ge", 0.2038, 0.2331, 0.4722], ["Ge", 0.999, 0.4658, 0.4469], ["Ge", 0.2611, 0.7744, 0.4645], ["Ge", 0.4637, 0.9768, 0.4592], ["Ge", 0.7673, 0.2929, 0.457], ["Ge", 0.5315, 0.5284, 0.4489], ["Ge", 0.7176, 0.7455, 0.4587], ["Ge", 0.1316, 0.348, 0.4039], ["Sn", 0.3592, 0.1457, 0.4142], ["Ge", 0.144, 0.8719, 0.4028], ["Sn", 0.3631, 0.6275, 0.4072], ["Ge", 0.6354, 0.3873, 0.405], ["Sn", 0.8663, 0.129, 0.4099], ["Ge", 0.6144, 0.8798, 0.4098], ["Sn", 0.8798, 0.6372, 0.4131], ["Ge", 0.9961, 0.247, 0.359], ["Ge", 0.2581, 0.0043, 0.3604], ["Ge", 0.007, 0.7556, 0.3616], ["Ge", 0.2415, 0.4887, 0.361], ["Ge", 0.5062, 0.2554, 0.3639], ["Ge", 0.7423, 0.9945, 0.3628], ["Ge", 0.5008, 0.7539, 0.3614], ["Ge", 0.7579, 0.5075, 0.3608], ["Ge", 0.125, 0.125, 0.3168], ["Ge", 0.375, 0.375, 0.3168], ["Ge", 0.125, 0.625, 0.3168], ["Ge", 0.375, 0.875, 0.3168], ["Ge", 0.625, 0.125, 0.3168], ["Ge", 0.875, 0.375, 0.3168], ["Ge", 0.625, 0.625, 0.3168], ["Ge", 0.875, 0.875, 0.3168], ["Ge", 0.0041, 0.9959, 0.2732], ["Ge", 0.2459, 0.2541, 0.2732], ["Ge", 0.0041, 0.4959, 0.2732], ["Ge", 0.2459, 0.7541, 0.2732], ["Ge", 0.5041, 0.9959, 0.2732], ["Ge", 0.7459, 0.2541, 0.2732], ["Ge", 0.5041, 0.4959, 0.2732], ["Ge", 0.7459, 0.7541, 0.2732], ["Ge", 0.125, 0.375, 0.2267], ["Sn", 0.375, 0.125, 0.2267], ["Ge", 0.125, 0.875, 0.2267], ["Sn", 0.375, 0.625, 0.2267], ["Ge", 0.625, 0.375, 0.2267], ["Sn", 0.875, 0.125, 0.2267], ["Ge", 0.625, 0.875, 0.2267], ["Sn", 0.875, 0.625, 0.2267], ["Ge", 0.0041, 0.2541, 0.1802], ["Ge", 0.2459, 0.9959, 0.1802], ["Ge", 0.0041, 0.7541, 0.1802], ["Ge", 0.2459, 0.4959, 0.1802], ["Ge", 0.5041, 0.2541, 0.1802], ["Ge", 0.7459, 0.9959, 0.1802], ["Ge", 0.5041, 0.7541, 0.1802], ["Ge", 0.7459, 0.4959, 0.1802], ["Ge", 0.125, 0.125, 0.1366], ["Ge", 0.375, 0.375, 0.1366], ["Ge", 0.125, 0.625, 0.1366], ["Ge", 0.375, 0.875, 0.1366], ["Ge", 0.625, 0.125, 0.1366], ["Ge", 0.875, 0.375, 0.1366], ["Ge", 0.625, 0.625, 0.1366], ["Ge", 0.875, 0.875, 0.1366], ["Ge", 0.0048, 0.0013, 0.0925], ["Ge", 0.2417, 0.2534, 0.0934], ["Ge", 0.0007, 0.5003, 0.093], ["Ge", 0.2476, 0.7526, 0.0914], ["Ge", 0.5007, 0.0019, 0.0923], ["Ge", 0.7451, 0.2534, 0.0924], ["Ge", 0.5001, 0.5047, 0.0907], ["Ge", 0.7427, 0.7538, 0.0915], ["Ge", 0.1183, 0.3743, 0.049], ["Sn", 0.3624, 0.1224, 0.0448], ["Ge", 0.1264, 0.879, 0.0474], ["Sn", 0.3733, 0.6332, 0.039], ["Ge", 0.6265, 0.3797, 0.0478], ["Sn", 0.8726, 0.1244, 0.0441], ["Ge", 0.6253, 0.8852, 0.0468], ["Sn", 0.8721, 0.6242, 0.0439], ["Ge", 0.9875, 0.2736, 0.9985], ["Ge", 0.2695, 0.9647, 0.9947], ["Ge", 0.9743, 0.7912, 0.0037], ["Ge", 0.2459, 0.4745, 0.9996], ["Ge", 0.4708, 0.2891, 0.007], ["Ge", 0.77, 0.972, 0.9967], ["Ge", 0.4895, 0.7954, 0.9965], ["Ge", 0.77, 0.4651, 0.9977], ["Ti", 0.8371, 0.5694, 0.7539], ["Ti", 0.7979, 0.065, 0.7451], ["O", 0.5749, 0.3864, 0.7176], ["Ti", 0.004, 0.345, 0.6056], ["Ti", 0.1741, 0.7183, 0.6784], ["O", 0.787, 0.9139, 0.5857], ["O", 0.2548, 0.2594, 0.6881], ["O", 0.6961, 0.5181, 0.9538], ["O", 0.2991, 0.2302, 0.9136], ["O", 0.0313, 0.0322, 0.8166], ["O", 0.8981, 0.9418, 0.7262], ["O", 0.6259, 0.628, 0.4742], ["O", 0.4442, 0.2408, 0.5478], ["O", 0.1576, 0.4787, 0.9546], ["O", 0.9488, 0.9127, 0.4759], ["O", 0.3701, 0.3904, 0.9865], ["Ti", 0.4783, 0.0938, 0.562], ["Ti", 0.6344, 0.6345, 0.9224], ["O", 0.3251, 0.6686, 0.8236], ["Ti", 0.0493, 0.9951, 0.6867], ["O", 0.8347, 0.7768, 0.6601], ["O", 0.9713, 0.6323, 0.7223], ["O", 0.3704, 0.4422, 0.7353], ["O", 0.0733, 0.22, 0.9564], ["O", 0.7266, 0.4242, 0.867], ["O", 0.1433, 0.2437, 0.7771], ["Ti", 0.1817, 0.5456, 0.5297], ["Ti", 0.4421, 0.7802, 0.8094], ["O", 0.1964, 0.0267, 0.6596], ["O", 0.316, 0.2198, 0.829], ["Ti", 0.1067, 0.2655, 0.7172], ["Ti", 0.5247, 0.4602, 0.768], ["O", 0.6367, 0.5731, 0.6557], ["O", 0.553, 0.4569, 0.5762], ["O", 0.3573, 0.1123, 0.6106], ["O", 0.4285, 0.9449, 0.691], ["O", 0.0409, 0.3999, 0.7397], ["O", 0.0259, 0.1348, 0.7121], ["O", 0.1652, 0.5188, 0.7865], ["O", 0.831, 0.4497, 0.7145], ["Ti", 0.3014, 0.5683, 0.7729], ["Ti", 0.6801, 0.7186, 0.6667], ["O", 0.2998, 0.4527, 0.5475], ["O", 0.7346, 0.6935, 0.8841], ["Ti", 0.3425, 0.9338, 0.6315], ["N", 0.316, 0.7786, 0.6612], ["N", 0.9992, 0.8917, 0.5603], ["O", 0.4508, 0.0399, 0.91], ["O", 0.1186, 0.8075, 0.8021], ["O", 0.2156, 0.0149, 0.7731], ["O", 0.4815, 0.1827, 0.7039], ["O", 0.8916, 0.5543, 0.8063], ["O", 0.439, 0.3857, 0.6482], ["Ti", 0.8657, 0.9212, 0.5235], ["Ti", 0.1075, 0.7606, 0.9136], ["O", 0.9671, 0.454, 0.8949], ["N", 0.4659, 0.6413, 0.7628], ["O", 0.9025, 0.6876, 0.5861], ["O", 0.9624, 0.9711, 0.6446], ["O", 0.0815, 0.4971, 0.4914], ["O", 0.4783, 0.0203, 0.5128], ["Ti", 0.443, 0.3965, 0.5402], ["O", 0.6344, 0.1033, 0.5765], ["O", 0.0283, 0.872, 0.8861], ["N", 0.6134, 0.1844, 0.8789], ["O", 0.4273, 0.8303, 0.8642], ["N", 0.7716, 0.7131, 0.7326], ["O", 0.6716, 0.543, 0.7708], ["N", 0.6061, 0.7861, 0.8064], ["O", 0.3898, 0.4568, 0.8102], ["O", 0.1616, 0.3862, 0.852], ["O", 0.5892, 0.7433, 0.9587], ["O", 0.9353, 0.5007, 0.6376], ["Ti", 0.4111, 0.3257, 0.698], ["Ti", 0.3269, 0.3671, 0.8512], ["Ti", 0.7223, 0.339, 0.6999], ["O", 0.6513, 0.0195, 0.6599], ["O", 0.1908, 0.8653, 0.5018], ["Ti", 0.0075, 0.4874, 0.6879], ["O", 0.7705, 0.1989, 0.7154], ["O", 0.8864, 0.3823, 0.4696], ["O", 0.4026, 0.8362, 0.4644], ["Ti", 0.4685, 0.1982, 0.9109], ["Ti", 0.0826, 0.3761, 0.7979], ["N", 0.9412, 0.3233, 0.8223], ["Ti", 0.0209, 0.6114, 0.6046], ["Ti", 0.7719, 0.1925, 0.5524], ["O", 0.4999, 0.6138, 0.8937], ["O", 0.8768, 0.3668, 0.9785], ["O", 0.0687, 0.4727, 0.5757], ["O", 0.712, 0.2701, 0.5075], ["Ti", 0.5797, 0.4441, 0.6303], ["O", 0.3726, 0.8601, 0.7659], ["O", 0.4828, 0.4353, 0.4886], ["O", 0.0979, 0.1697, 0.8668], ["O", 0.8326, 0.1136, 0.7953], ["O", 0.0375, 0.3334, 0.6683], ["Ti", 0.9209, 0.8445, 0.6074], ["Ti", 0.6446, 0.9512, 0.6099], ["O", 0.8357, 0.0742, 0.5242], ["O", 0.8608, 0.133, 0.8829], ["Ti", 0.3528, 0.6518, 0.8809], ["Ti", 0.5501, 0.043, 0.7026], ["Ti", 0.7192, 0.076, 0.8994], ["O", 0.2558, 0.7002, 0.7336], ["O", 0.6478, 0.0142, 0.7461], ["Ti", 0.1675, 0.1514, 0.9185], ["N", 0.8779, 0.8808, 0.9763], ["O", 0.6261, 0.7962, 0.6248], ["Ti", 0.6092, 0.3277, 0.8544], ["Ti", 0.9, 0.7815, 0.7112], ["O", 0.095, 0.6339, 0.8827], ["O", 0.1135, 0.1066, 0.4744], ["O", 0.4686, 0.3511, 0.881], ["O", 0.1037, 0.8521, 0.7124], ["Ti", 0.1216, 0.4862, 0.8994], ["Ti", 0.7271, 0.8099, 0.8461], ["O", 0.1316, 0.2346, 0.6036], ["O", 0.8634, 0.8318, 0.8186], ["O", 0.527, 0.2326, 0.9604], ["N", 0.8822, 0.2733, 0.5827], ["O", 0.4821, 0.9486, 0.5993], ["Ti", 0.3514, 0.926, 0.9038], ["O", 0.7082, 0.0491, 0.9546], ["O", 0.1403, 0.5622, 0.6699], ["O", 0.2948, 0.5105, 0.889], ["N", 0.3846, 0.8839, 0.9698], ["O", 0.2531, 0.8979, 0.5894], ["O", 0.5664, 0.768, 0.7057], ["O", 0.7521, 0.8185, 0.5051], ["Ti", 0.2336, 0.1707, 0.6363], ["O", 0.5808, 0.3416, 0.7989], ["Ti", 0.6184, 0.696, 0.7593], ["Ti", 0.9399, 0.1623, 0.8367], ["Ti", 0.1464, 0.834, 0.5537], ["O", 0.258, 0.005, 0.8626], ["O", 0.2122, 0.006, 0.9435], ["Ti", 0.0052, 0.8842, 0.8312], ["Ti", 0.2058, 0.105, 0.8237], ["Ti", 0.203, 0.8666, 0.7617], ["O", 0.137, 0.6754, 0.5639], ["O", 0.6986, 0.9396, 0.8732], ["O", 0.2676, 0.7648, 0.911], ["O", 0.6896, 0.338, 0.6452], ["O", 0.0605, 0.7533, 0.6377], ["O", 0.264, 0.6458, 0.4955], ["Ti", 0.8737, 0.4491, 0.8504], ["O", 0.069, 0.729, 0.9658], ["Ti", 0.405, 0.7837, 0.7111]]}, "structure_after_r2scan": {"lattice_angstrom": [[11.592, 0.0, 0.0], [0.0, 11.592, 0.0], [0.0, 0.0, 32.172]], "sites_fractional": [["Ge", 0.0312, 0.0051, 0.446], ["Ge", 0.2035, 0.2326, 0.4732], ["Ge", 0.0007, 0.464, 0.4472], ["Ge", 0.2519, 0.7839, 0.4636], ["Ge", 0.4671, 0.9741, 0.4574], ["Ge", 0.7732, 0.2867, 0.4563], ["Ge", 0.5341, 0.519, 0.4479], ["Ge", 0.7183, 0.7384, 0.457], ["Ge", 0.134, 0.3494, 0.4043], ["Sn", 0.3598, 0.1442, 0.4149], ["Ge", 0.1404, 0.8747, 0.4015], ["Sn", 0.3603, 0.6254, 0.4109], ["Ge", 0.6383, 0.3802, 0.4037], ["Sn", 0.8693, 0.1239, 0.4088], ["Ge", 0.6159, 0.8761, 0.4091], ["Sn", 0.883, 0.6344, 0.4126], ["Ge", 0.9985, 0.249, 0.3598], ["Ge", 0.2591, 0.0049, 0.3606], ["Ge", 0.0067, 0.7556, 0.3608], ["Ge", 0.242, 0.4904, 0.3613], ["Ge", 0.5044, 0.2522, 0.3633], ["Ge", 0.7415, 0.9928, 0.3621], ["Ge", 0.497, 0.7505, 0.3627], ["Ge", 0.758, 0.5057, 0.3609], ["Ge", 0.125, 0.125, 0.3168], ["Ge", 0.375, 0.375, 0.3168], ["Ge", 0.125, 0.625, 0.3168], ["Ge", 0.375, 0.875, 0.3168], ["Ge", 0.625, 0.125, 0.3168], ["Ge", 0.875, 0.375, 0.3168], ["Ge", 0.625, 0.625, 0.3168], ["Ge", 0.875, 0.875, 0.3168], ["Ge", 0.0041, 0.9959, 0.2732], ["Ge", 0.2459, 0.2541, 0.2732], ["Ge", 0.0041, 0.4959, 0.2732], ["Ge", 0.2459, 0.7541, 0.2732], ["Ge", 0.5041, 0.9959, 0.2732], ["Ge", 0.7459, 0.2541, 0.2732], ["Ge", 0.5041, 0.4959, 0.2732], ["Ge", 0.7459, 0.7541, 0.2732], ["Ge", 0.125, 0.375, 0.2267], ["Sn", 0.375, 0.125, 0.2267], ["Ge", 0.125, 0.875, 0.2267], ["Sn", 0.375, 0.625, 0.2267], ["Ge", 0.625, 0.375, 0.2267], ["Sn", 0.875, 0.125, 0.2267], ["Ge", 0.625, 0.875, 0.2267], ["Sn", 0.875, 0.625, 0.2267], ["Ge", 0.0041, 0.2541, 0.1802], ["Ge", 0.2459, 0.9959, 0.1802], ["Ge", 0.0041, 0.7541, 0.1802], ["Ge", 0.2459, 0.4959, 0.1802], ["Ge", 0.5041, 0.2541, 0.1802], ["Ge", 0.7459, 0.9959, 0.1802], ["Ge", 0.5041, 0.7541, 0.1802], ["Ge", 0.7459, 0.4959, 0.1802], ["Ge", 0.125, 0.125, 0.1366], ["Ge", 0.375, 0.375, 0.1366], ["Ge", 0.125, 0.625, 0.1366], ["Ge", 0.375, 0.875, 0.1366], ["Ge", 0.625, 0.125, 0.1366], ["Ge", 0.875, 0.375, 0.1366], ["Ge", 0.625, 0.625, 0.1366], ["Ge", 0.875, 0.875, 0.1366], ["Ge", 0.005, 0.0015, 0.0925], ["Ge", 0.2428, 0.2509, 0.0938], ["Ge", 0.0015, 0.4994, 0.0935], ["Ge", 0.2472, 0.752, 0.0916], ["Ge", 0.5027, 0.9997, 0.0926], ["Ge", 0.7465, 0.2508, 0.0926], ["Ge", 0.5011, 0.5035, 0.0912], ["Ge", 0.7422, 0.7522, 0.0918], ["Ge", 0.1199, 0.373, 0.0498], ["Sn", 0.3643, 0.1199, 0.0448], ["Ge", 0.1249, 0.8768, 0.0474], ["Sn", 0.3733, 0.631, 0.0392], ["Ge", 0.627, 0.3773, 0.0484], ["Sn", 0.8722, 0.1218, 0.0431], ["Ge", 0.6259, 0.8827, 0.0466], ["Sn", 0.8737, 0.6239, 0.0443], ["Ge", 0.9891, 0.274, 0.0003], ["Ge", 0.2691, 0.9628, 0.9959], ["Ge", 0.9753, 0.7876, 0.0041], ["Ge", 0.2501, 0.4692, 0.0013], ["Ge", 0.4728, 0.2851, 0.0083], ["Ge", 0.7736, 0.9646, 0.9974], ["Ge", 0.4883, 0.7914, 0.9979], ["Ge", 0.7708, 0.4637, 0.0001], ["Ti", 0.8438, 0.5471, 0.7555], ["Ti", 0.8015, 0.0408, 0.7439], ["O", 0.5806, 0.3588, 0.7169], ["Ti", 0.0067, 0.3211, 0.6054], ["Ti", 0.1747, 0.695, 0.6806], ["O", 0.794, 0.8925, 0.5851], ["O", 0.2596, 0.2333, 0.6879], ["O", 0.6955, 0.5122, 0.9552], ["O", 0.3003, 0.2271, 0.912], ["O", 0.0367, 0.0107, 0.8179], ["O", 0.9037, 0.9217, 0.7244], ["O", 0.6261, 0.6218, 0.472], ["O", 0.4476, 0.2314, 0.5491], ["O", 0.1628, 0.4745, 0.9554], ["O", 0.954, 0.9022, 0.4754], ["O", 0.3703, 0.3824, 0.9865], ["Ti", 0.4807, 0.0806, 0.5616], ["Ti", 0.6352, 0.6289, 0.9247], ["O", 0.3389, 0.6506, 0.8233], ["Ti", 0.0514, 0.9686, 0.6857], ["O", 0.8241, 0.7567, 0.6627], ["O", 0.9707, 0.6055, 0.7212], ["O", 0.376, 0.4102, 0.7358], ["O", 0.0739, 0.2215, 0.9569], ["O", 0.7307, 0.4067, 0.8666], ["O", 0.1458, 0.2219, 0.7779], ["Ti", 0.1734, 0.5335, 0.5353], ["Ti", 0.4485, 0.7698, 0.8121], ["O", 0.2023, 0.9967, 0.6578], ["O", 0.3194, 0.2011, 0.8293], ["Ti", 0.1145, 0.2413, 0.718], ["Ti", 0.5294, 0.4321, 0.7671], ["O", 0.6343, 0.5502, 0.6549], ["O", 0.5561, 0.4429, 0.5755], ["O", 0.3562, 0.0942, 0.6092], ["O", 0.4363, 0.9174, 0.6896], ["O", 0.0435, 0.3753, 0.74], ["O", 0.0387, 0.1097, 0.7108], ["O", 0.1737, 0.494, 0.7858], ["O", 0.8329, 0.4269, 0.7137], ["Ti", 0.3102, 0.5462, 0.7738], ["Ti", 0.6724, 0.7013, 0.6603], ["O", 0.3068, 0.4542, 0.5441], ["O", 0.7367, 0.6816, 0.8856], ["Ti", 0.3414, 0.9096, 0.6303], ["N", 0.3159, 0.7561, 0.6622], ["N", 0.0063, 0.8508, 0.5582], ["O", 0.452, 0.0313, 0.9095], ["O", 0.1239, 0.7858, 0.8038], ["O", 0.2202, 0.9928, 0.7747], ["O", 0.4891, 0.1567, 0.7002], ["O", 0.9025, 0.5288, 0.8072], ["O", 0.4407, 0.3654, 0.6478], ["Ti", 0.8733, 0.9014, 0.5235], ["Ti", 0.1135, 0.7409, 0.9153], ["O", 0.9727, 0.4312, 0.896], ["N", 0.4689, 0.6159, 0.756], ["O", 0.9062, 0.6618, 0.592], ["O", 0.9662, 0.9537, 0.6428], ["O", 0.0861, 0.4957, 0.4914], ["O", 0.4825, 0.0133, 0.5117], ["Ti", 0.4472, 0.3859, 0.5391], ["O", 0.6394, 0.0852, 0.5751], ["O", 0.0391, 0.856, 0.8885], ["N", 0.6161, 0.1709, 0.8801], ["O", 0.433, 0.8213, 0.8651], ["N", 0.7861, 0.6979, 0.7431], ["O", 0.6746, 0.5177, 0.7697], ["N", 0.6083, 0.7565, 0.807], ["O", 0.3971, 0.4374, 0.8105], ["O", 0.164, 0.3683, 0.8523], ["O", 0.5863, 0.7401, 0.9588], ["O", 0.9338, 0.4668, 0.637], ["Ti", 0.4165, 0.2993, 0.697], ["Ti", 0.3284, 0.3453, 0.8516], ["Ti", 0.7269, 0.3143, 0.6982], ["O", 0.6588, 0.9913, 0.6578], ["O", 0.1937, 0.8882, 0.5004], ["Ti", 0.0018, 0.4568, 0.6879], ["O", 0.7775, 0.1741, 0.7134], ["O", 0.8882, 0.3801, 0.4694], ["O", 0.3967, 0.8385, 0.4613], ["Ti", 0.4691, 0.1894, 0.9125], ["Ti", 0.0852, 0.3549, 0.7981], ["N", 0.9448, 0.3, 0.8232], ["Ti", 0.0276, 0.5884, 0.6106], ["Ti", 0.7765, 0.1737, 0.5511], ["O", 0.5032, 0.5992, 0.895], ["O", 0.8782, 0.3669, 0.9805], ["O", 0.0731, 0.4511, 0.5761], ["O", 0.7192, 0.254, 0.5063], ["Ti", 0.5813, 0.4217, 0.6293], ["O", 0.3779, 0.8368, 0.7652], ["O", 0.4926, 0.4216, 0.488], ["O", 0.1006, 0.1494, 0.8682], ["O", 0.838, 0.0898, 0.7941], ["O", 0.0426, 0.3072, 0.6688], ["Ti", 0.9281, 0.8205, 0.6073], ["Ti", 0.6482, 0.9331, 0.6066], ["O", 0.846, 0.0565, 0.5254], ["O", 0.861, 0.1081, 0.8823], ["Ti", 0.3569, 0.6333, 0.8817], ["Ti", 0.5563, 0.0159, 0.7004], ["Ti", 0.718, 0.0571, 0.8997], ["O", 0.2577, 0.676, 0.7341], ["O", 0.6526, 0.9881, 0.7445], ["Ti", 0.1669, 0.1484, 0.9203], ["N", 0.8774, 0.872, 0.9747], ["O", 0.619, 0.774, 0.618], ["Ti", 0.6121, 0.311, 0.8544], ["Ti", 0.901, 0.7574, 0.7121], ["O", 0.0956, 0.6156, 0.8834], ["O", 0.1045, 0.1129, 0.4742], ["O", 0.4733, 0.3371, 0.8809], ["O", 0.1083, 0.8305, 0.7146], ["Ti", 0.1265, 0.4693, 0.9006], ["Ti", 0.7277, 0.7938, 0.8468], ["O", 0.1322, 0.2099, 0.603], ["O", 0.868, 0.8172, 0.8222], ["O", 0.5274, 0.2244, 0.9615], ["N", 0.8858, 0.2523, 0.5821], ["O", 0.4844, 0.9369, 0.5977], ["Ti", 0.3558, 0.9143, 0.9068], ["O", 0.7056, 0.0364, 0.9545], ["O", 0.1304, 0.5414, 0.6667], ["O", 0.2978, 0.493, 0.8887], ["N", 0.3813, 0.8781, 0.9701], ["O", 0.2592, 0.8676, 0.5874], ["O", 0.5769, 0.7465, 0.7044], ["O", 0.7563, 0.8056, 0.5041], ["Ti", 0.233, 0.1451, 0.6359], ["O", 0.5852, 0.3154, 0.7983], ["Ti", 0.6217, 0.669, 0.7583], ["Ti", 0.9415, 0.1389, 0.8367], ["Ti", 0.1612, 0.8051, 0.5472], ["O", 0.2622, 0.9837, 0.8627], ["O", 0.2152, 0.0059, 0.9439], ["Ti", 0.0127, 0.863, 0.8336], ["Ti", 0.2085, 0.0821, 0.8252], ["Ti", 0.2073, 0.8448, 0.7628], ["O", 0.1441, 0.6518, 0.5749], ["O", 0.6885, 0.9238, 0.8718], ["O", 0.2737, 0.7471, 0.9114], ["O", 0.6922, 0.3156, 0.6438], ["O", 0.0527, 0.737, 0.6444], ["O", 0.2238, 0.6813, 0.5076], ["Ti", 0.8795, 0.4267, 0.8518], ["O", 0.0708, 0.7185, 0.9673], ["Ti", 0.4104, 0.7565, 0.7118]]}, "definitions": "The barrier for holes is the channel's valence edge less the insulator's, and that for electrons is the insulator's conduction edge less the channel's. By our own rule, the glass's valence edge passes over one filled level for every 20 anions, which in oxides usually puts it 0.2 to 0.7 eV under the highest, and with nitrogen can put it further. Its conduction edge passes over up to as many empty levels that are spread over fewer than ten atoms.", "notes_on_the_results": {"caveats": ["The channel has next to no gap in this calculation, and any that the real one has would lower the barrier for electrons."]}, "run_times": ["r²SCAN and HSE06 on the channel's crystal in our DFT code (8 atoms): 55 s on 16 vCPUs (Intel Xeon).", "melt, quench and vibrations of the glass with PET-MAD, 6 runs (105 atoms): 2,280 to 2,873 s each on 4 vCPUs (AMD EPYC).", "r²SCAN relaxation of the glass in our DFT code, 6 runs (105 atoms): 161 to 489 s each on 16 vCPUs (AMD EPYC).", "levels of the glass in our DFT code, once with HSE06 and twice with dielectric-dependent PBE0, 6 runs (105 atoms): 326 to 529 s each on 16 vCPUs (AMD EPYC, Intel Xeon).", "melt and quench of the insulator on the channel with PET-MAD, 10 runs (237 atoms): 1,225 to 3,063 s each on 16 vCPUs (AMD EPYC).", "r²SCAN relaxation of the stack in our DFT code, 10 runs (237 atoms): 334 to 935 s each on 16 vCPUs (AMD EPYC, Intel Xeon)."]}